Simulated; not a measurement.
{"material": "amorphous As₂₁Ge₁₈Se₆₁", "family": "selector and phase-change alloys", "design": {"base": "Se", "second": "As", "second_percent": 21, "third": "Ge", "third_percent": 18, "fourth": null, "fourth_percent": 0}, "nominal_atomic_percent": {"As": 21.0, "Ge": 18.0, "Se": 61.0}, "method": "One cell of this glass, which learned potentials quenched from the melt and DFT then relaxed. One cell's values scatter about the glass's. The melts were cooled under a load, which was chosen to bring six trial glasses near their measured densities. So fast a quench leaves more disorder than a real glass has, and the composition may really crystallise or unmix. VASP then calculated the cells in r²SCAN+rVV10 at one k-point, without spin. A cell counts as relaxed if no force is over 0.15 eV/Å. A learned potential proposes how the ions follow a strain or a field, and directions in which it slides are pinned. That can leave one cell's modulus a fifth too high. The moduli are Voigt's averages, an upper bound. Neighbours are counted within 0.4 Å of the sum of their covalent radii but not across four-membered rings, and their means are over the atoms. The mean bond length averages each kind of bond's median. The formation energy is from the elements' crystals and molecules, whose runs had their own cutoff and k-meshes, with no correction. The electrons' responses are plain r²SCAN's. The spectrum is of independent electrons on a finer mesh, with the empty bands raised by HSE06's shift. Tauc's line is fitted where α is 100,000 to 400,000 per cm. The index is at 1550 nm, from that spectrum alone. The index leaves out the defects' absorption, below the Tauc gap or under 0.25 eV in r²SCAN. A nearly gapless cell's index can be a fifth from the others'.", "check_against_measurements": {"summary": "Against measurements on chalcogenide films and glasses, this method's mean error, and its root-mean-square error in a change, were: density 3% low and 4% (32 cases, and 1 with no value); Young's modulus 14% low and 20% (32 cases); index 7% high and 11% (18 cases); dielectric constant κ 4% high and 24% (8 cases, and 2 with no value); Tauc gap 22% low and 29% (27 cases). Over amorphous materials of all sorts, they were 1% high and 2% for 50 bond lengths, and 1% high and 13% for 53 coordination numbers. Between like materials the Tauc gap did no better than predicting no change. There were too few cases to judge dielectric constant κ. No formation energy or thermal conductivity was compared.", "properties": {"density": {"bar": "met", "least_change_taken_as_resolved": "10%"}, "Young's modulus": {"bar": "missed, with an error in a change of 20%, against a bar of 13% and 44% for predicting no change", "least_change_taken_as_resolved": "22%"}, "refractive index": {"bar": "missed, with an error in a change of 11%, against a bar of 3.5% and 22% for predicting no change", "least_change_taken_as_resolved": "13%"}, "mean bond length": {"bar": "missed, with an error in a change of 2.7% among films, against a bar of 2% and 22% for predicting no change", "least_change_taken_as_resolved": "4%"}, "mean coordination number": {"bar": "missed, with an error in a change of 13% (15% among films), against a bar of 10% and 69% for predicting no change", "least_change_taken_as_resolved": "17%"}}, "failed": {"Tauc gap, between like materials": "an error in a change of 29%, against a bar of 9% and 24% for predicting no change"}}, "atoms_in_the_cell": {"As": 20, "Ge": 18, "Se": 60}, "density_g_per_cm3": 4.233, "youngs_modulus_gpa": 14.187, "mean_coordination": 2.571, "mean_bond_length_angstrom": 2.408, "formation_energy_ev_per_atom": -0.122, "bulk_modulus_gpa": 12.89, "shear_modulus_gpa": 5.388, "failures": [], "structure_from_the_learned_potential": {"cubic_cell_side_angstrom": 14.369, "positions_angstrom": {"As": [[4.784, 13.423, 11.955], [11.815, 1.885, 4.874], [2.038, 2.908, 6.457], [12.145, 14.186, 3.539], [5.424, 4.86, 3.341], [4.849, 4.863, 8.058], [7.663, 13.476, 5.927], [5.488, 8.233, 0.161], [8.585, 5.085, 9.027], [12.758, 4.952, 8.282], [11.083, 8.935, 0.505], [0.29, 14.203, 4.509], [11.339, 12.552, 8.843], [4.368, 2.42, 1.527], [7.216, 13.317, 12.463], [10.035, 5.481, 11.405], [12.307, 9.967, 10.796], [10.971, 2.893, 1.395], [4.191, 0.537, 6.766], [6.342, 6.984, 2.135]], "Ge": [[7.872, 7.062, 7.678], [0.212, 6.78, 5.543], [2.13, 2.748, 13.335], [6.672, 12.226, 3.341], [10.359, 2.058, 8.109], [1.409, 11.397, 3.902], [5.019, 11.826, 10.121], [14.047, 1.212, 12.692], [2.548, 10.223, 10.462], [1.864, 6.637, 8.859], [7.771, 6.009, 13.526], [4.307, 9.685, 2.889], [7.094, 0.265, 9.273], [13.449, 4.623, 13.958], [13.52, 8.747, 3.406], [9.962, 9.224, 7.909], [0.478, 13.133, 10.457], [9.221, 12.009, 0.673]], "Se": [[0.516, 4.761, 9.433], [8.549, 6.499, 1.397], [12.542, 6.518, 12.784], [0.932, 1.276, 0.378], [8.706, 3.979, 12.733], [0.562, 6.835, 3.198], [3.951, 6.177, 9.853], [6.103, 11.668, 5.594], [3.874, 2.16, 5.008], [0.793, 0.833, 6.644], [11.239, 8.517, 2.88], [10.464, 11.315, 6.936], [6.258, 8.62, 3.841], [9.64, 7.595, 6.196], [1.372, 11.452, 12.066], [4.464, 2.694, 13.502], [12.747, 4.447, 1.857], [11.446, 11.319, 0.236], [7.796, 9.074, 8.917], [13.292, 8.344, 14.111], [13.448, 11.312, 9.089], [0.974, 8.485, 10.07], [10.514, 0.481, 6.338], [2.364, 6.832, 6.549], [6.593, 3.278, 1.976], [7.638, 11.157, 13.44], [9.175, 0.042, 0.562], [9.365, 3.953, 7.066], [6.547, 4.075, 9.653], [6.593, 1.173, 7.065], [2.299, 13.48, 3.249], [12.524, 2.597, 8.892], [3.331, 4.517, 2.267], [1.411, 4.989, 13.649], [4.789, 9.661, 11.128], [5.35, 1.015, 10.704], [13.453, 8.871, 5.8], [1.483, 1.808, 11.258], [13.333, 4.8, 5.922], [7.128, 12.264, 9.033], [7.206, 0.124, 3.785], [8.702, 11.103, 2.812], [5.93, 6.429, 6.552], [12.103, 0.678, 1.397], [12.38, 2.932, 12.692], [5.392, 6.096, 13.42], [11.595, 8.181, 9.302], [12.916, 13.695, 12.008], [3.227, 2.022, 8.408], [0.109, 10.523, 2.138], [10.35, 11.4, 10.707], [6.852, 0.175, 0.12], [4.858, 11.767, 1.853], [3.315, 8.358, 1.17], [9.241, 1.06, 9.986], [10.05, 2.917, 3.595], [8.79, 7.441, 11.915], [2.951, 9.861, 4.806], [3.175, 11.642, 8.615], [14.282, 12.106, 5.608]]}}, "structure_relaxed_by_dft": {"cubic_cell_side_angstrom": 14.357, "positions_angstrom": {"As": [[4.92, 13.277, 11.876], [11.928, 1.627, 4.821], [1.707, 3.294, 7.033], [12.459, 13.891, 3.505], [5.311, 4.965, 3.189], [4.985, 4.916, 7.781], [7.525, 13.59, 5.773], [5.38, 8.417, 14.341], [8.723, 4.973, 8.865], [12.55, 5.074, 8.053], [11.195, 9.072, 0.347], [0.461, 0.214, 4.243], [11.565, 12.496, 9.048], [4.346, 2.446, 1.314], [7.318, 13.361, 12.505], [10.175, 4.878, 11.876], [12.748, 9.866, 10.868], [11.075, 2.665, 1.468], [3.021, 0.685, 7.155], [6.146, 7.121, 1.965]], "Ge": [[8.1, 7.062, 7.708], [0.162, 6.813, 5.395], [2.021, 2.937, 13.189], [6.496, 12.263, 3.248], [10.238, 2.085, 7.915], [1.287, 11.546, 3.917], [5.29, 11.701, 10.046], [14.11, 1.092, 12.756], [2.825, 10.085, 10.471], [1.834, 6.603, 8.76], [7.643, 5.863, 13.53], [4.128, 9.778, 2.759], [7.093, 0.243, 9.087], [13.212, 4.457, 14.003], [13.438, 8.761, 3.25], [10.294, 9.167, 8.055], [0.806, 13.005, 10.617], [9.241, 12.09, 0.777]], "Se": [[0.233, 4.948, 9.411], [8.385, 6.638, 1.368], [11.637, 6.125, 13.353], [1.064, 1.414, 0.386], [8.394, 3.675, 13.142], [0.533, 6.844, 3.065], [3.89, 5.958, 9.701], [5.944, 11.723, 5.497], [3.122, 2.233, 5.264], [0.608, 1.165, 7.497], [11.183, 8.451, 2.731], [10.704, 11.297, 7.119], [6.022, 8.663, 3.751], [9.94, 7.617, 6.287], [1.696, 11.233, 12.163], [4.385, 2.908, 13.3], [12.963, 4.055, 1.991], [11.473, 11.489, 0.438], [8.172, 8.995, 9.097], [13.411, 8.694, 14.097], [13.758, 11.347, 9.107], [1.187, 8.397, 10.185], [10.671, 0.319, 6.401], [2.307, 6.847, 6.453], [6.519, 3.386, 1.873], [7.757, 11.191, 13.47], [9.151, 0.128, 0.639], [9.197, 3.865, 6.765], [6.598, 4.121, 9.434], [6.376, 1.0, 6.97], [2.131, 13.478, 2.848], [12.305, 2.796, 8.838], [3.213, 4.415, 2.233], [1.086, 5.129, 13.469], [5.098, 9.497, 11.005], [5.377, 0.898, 10.616], [13.418, 8.9, 5.668], [1.34, 1.885, 11.17], [13.326, 4.776, 5.764], [7.355, 12.22, 8.972], [6.846, 0.21, 3.66], [8.598, 11.197, 2.883], [6.058, 6.782, 6.623], [12.111, 0.431, 1.316], [12.273, 2.616, 12.803], [5.278, 6.204, 13.34], [11.978, 8.112, 9.377], [13.211, 13.407, 12.172], [3.388, 2.553, 8.7], [0.08, 10.583, 2.12], [10.704, 11.214, 10.895], [6.797, 0.189, 0.163], [4.828, 11.746, 1.628], [3.181, 8.476, 0.986], [9.191, 1.145, 9.838], [10.044, 2.438, 3.599], [8.84, 6.927, 11.793], [2.877, 9.971, 4.729], [3.383, 11.504, 8.608], [0.321, 12.684, 5.783]]}}, "run_times": ["melt and quench on a learned NEP in LAMMPS, and an anneal on PET-MAD-S 1.6, 6 runs (98 to 102 atoms): 842 to 972 s each on 4 vCPUs (AMD EPYC).", "r²SCAN+rVV10 relaxation in VASP, 6 runs (98 to 102 atoms): 430 to 1,217 s each on 16 vCPUs (AMD EPYC, Intel Xeon).", "r²SCAN response to a field in VASP, 3 runs (98 to 102 atoms): 1,191 to 1,860 s each on 16 vCPUs (AMD EPYC, Intel Xeon).", "r²SCAN+rVV10 force constants in VASP, 3 runs (98 to 102 atoms): 488 to 671 s each on 16 vCPUs (AMD EPYC, Intel Xeon).", "r²SCAN+rVV10 elastic constants in VASP, 6 runs (98 to 102 atoms): 798 to 1,008 s each on 16 vCPUs (AMD EPYC, Intel Xeon).", "HSE06 levels in VASP, 4 runs (98 to 102 atoms): 183 to 239 s each on 16 vCPUs (AMD EPYC, Intel Xeon).", "r²SCAN optical spectrum in VASP, 4 runs (98 to 102 atoms): 387 to 822 s each on 16 vCPUs (AMD EPYC, Intel Xeon).", "r²SCAN response to a field in VASP, with no result: 7,612 s on 16 vCPUs (AMD EPYC)."]}